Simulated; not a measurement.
{"formula": "KCe2Cl6", "space_group": "C2/c", "property": "magnetic ground state among collinear orders", "method": {"name": "r²SCAN+U (U = 1 eV on Ce)", "program": "dft", "known_error": "On oxides and halides of Ce and uranium we have tested it on only two measured magnets, which are too few to give its error."}, "notes": ["The moments are spins alone, and a site's is that within a sphere whose radius is about 0.4 of its atom's shortest bond.", "In our tests on UO₂, CeO₂ and CeF₃, the gap in r²SCAN+U was about 1 to 3 eV too narrow (against the measured gaps in Chen and Kaltsoyannis, J. Phys. Chem. C 126, 11426, 2022; Lukens et al., Chemical Science, 2023; and Itoh et al., Journal of Luminescence, 2009)."], "caution": "Some of these results are doubtful; see the notes after them.", "structure": {"cell": {"a": 17.216, "b": 8.957, "c": 7.994, "beta": 103.61}, "sites": [["K", "4e", 0, 0.1635, 0.25], ["Ce", "8f", 0.2431, 0.0047, 0.8717], ["Cl", "8f", 0.1182, 0.0011, 0.0584], ["Cl", "8f", 0.1712, 0.3133, 0.3379], ["Cl", "8f", 0.1735, 0.3165, 0.8331]], "relaxed_in": "r²SCAN+U (U = 1 eV on Ce)", "starting_structure": "a calculated one from the Alexandria database"}, "values": {"magnetic_order": "antiferromagnetic", "kind_of_order_is_decided_in_this_method": false, "net_moment_μB_per_formula_unit": 0.0, "site_moments_μB": {"Ce": [1.34, -1.34]}, "list_of_orders_from_another_structure_or_filling": [{"order": "spins opposed in half of the Ce–Ce pairs at 4.06 Å, none at 4.84 Å and none at 8.12 Å", "energy_meV_per_magnetic_atom": -25}, {"order": "spins opposed in half of the Ce–Ce pairs at 4.06 Å, none at 4.84 Å and all at 8.12 Å", "energy_meV_per_magnetic_atom": -25}, {"order": "spins opposed in half of the Ce–Ce pairs at 4.06 Å, all at 4.84 Å and none at 8.12 Å", "energy_meV_per_magnetic_atom": -25}, {"order": "spins opposed in half of the Ce–Ce pairs at 4.06 Å, all at 4.84 Å and all at 8.12 Å", "energy_meV_per_magnetic_atom": -25}, {"order": "parallel spins", "energy_meV_per_magnetic_atom": 0}, {"order": "the ground state's order (spins opposed in none of the Ce–Ce pairs at 4.06 Å, all at 4.84 Å and all at 8.12 Å)", "energy_meV_per_magnetic_atom": 8.3}, {"order": "spins opposed in all of the Ce–Ce pairs at 4.06 Å, none at 4.84 Å and all at 8.12 Å", "energy_meV_per_magnetic_atom": 22}]}, "ground_state": {"method": "r²SCAN+U", "program": "dft", "energy_above_hull_meV_per_atom": 0}, "notes_on_the_results": {"notes": ["By their coarse meshes of k-points, the list's energies can be several meV off.", "The runs in the list of orders had another structure, spin state or filling of the orbitals than the ground state, so their energies don't measure the coupling of its spins.", "The lowest calculated mixture of competing phases rests on the fitted energy of Ce, with which that metal's compounds are usually off by 0.1 eV for each of its atoms, and seldom by over 0.3. Alloys and other metal-rich compounds of Ce are left out in r²SCAN+U, and one of them might lower the mixture.", "The magnetic order is undecided, since the states that were compared may fill their orbitals differently. The values are for the one that ends lowest. Spins are parallel out to 4.00 Å, and opposed in all of the Ce–Ce pairs at 4.83 Å and in all at 4.91 Å. The spins form alternating (110) layers, 3.8 to 4.1 Å apart.", "This is the lowest state found from 14 collinear starts. The list's distances and energies, per Ce, are from rougher runs with fewer k-points, on the structure to which parallel spins first relaxed. With the two compared states relaxed and with the full k-points, this state lies 10.8 meV per Ce below parallel spins. The order that is lowest in the list has no final run to set against this one, so the pattern of the opposed spins is in doubt. The list leaves out further states, from +0.3 up.", "In our runs on such 4f spins, the parallel order and the best opposed one mostly lie within a few meV, so a difference this large probably comes from another filling of the 4f orbitals. So the order is in doubt.", "Parallel spins gain 29 meV per Ce by a distortion that changes the crystal's symmetry, to which an opposed order led, and the comparison allows for that. Much of that gain may come from another filling of the f orbitals, and not from the atoms' moves.", "A distortion to a lower symmetry strains the crystal by up to 0.5% and shifts atoms by up to 0.07 Å, which is averaged out in the structure that is given. Before that averaging, half of Ce has 8 Cl at 2.87 to 3.10 Å and half has 8 Cl at 2.87 to 3.09 Å.", "The electrons with a U may settle in several states, and this is the lowest that a search found in this cell. The orbitals with a U have less symmetry than the starting structure, and the atoms were free to follow. The moment on Ce is the spin alone, without the orbital moment, which opposes the spin and is usually larger."]}}